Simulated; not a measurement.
{"material": "amorphous Sr₀.₆Nd₀.₄O₁.₂ on 4H-SiC", "family": "amorphous insulators on GaN and silicon carbide", "design": {"channel": "4H-SiC", "host": "Sr", "guest": "Nd", "share": 0.4, "nitrogen": 0}, "what": "one periodic stack of amorphous Sr₀.₆Nd₀.₄O₁.₂ and 4H-SiC(0001), with two interfaces", "formula": "Nd16Sr24C120H24O60Si120", "method": "Quenched from the melt with the learned potential PET-MAD, and partly relaxed in r²SCAN (our DFT code) with the channel's inner planes held. The barriers use this stack's line-up, HSE06 edges for the channel, and dielectric-dependent PBE0 edges for the vibrating glass. The channel is two mirrored halves, whose backs are capped with hydrogen and face each other across a gap.", "check_against_measurements": {"summary": "Barriers for holes were compared with 18 photoemission values from three groups, mostly of simple oxides on GaN. A change of insulator within one group's values was 0.63 eV off, against 1.03 eV for predicting no change, but among the metal oxides alone it was hardly better than predicting no change. Barriers for electrons failed the same check (1.6 eV off, no better than no change), and oxynitrides, the interface's own dipole and the other properties are unchecked.", "properties": {"barrier for holes": {"bar": "missed, with an error in a change of 0.63 eV, where 0.5 was allowed and predicting no change gives 1.03", "least_change_taken_as_resolved": "0.65 eV"}}, "failed": {"barrier for electrons": "an error in a change of 1.63 eV, against a bar of 0.50 and 1.60 for predicting no change"}}, "known_limit": "Against 12 measured cases on GaN and SiC, ten of this method's conduction edges were within about 0.8 eV, as often high as low. MgO's was about 3 eV too low, and that of an oxide of Al and Ti 1.5 eV too high. So a change in the barrier for electrons between insulators was no better than predicting none. Where our DFT code holds a lanthanide's 4f shell in the core, it uses pslibrary's PAW files with an added f projector. That projector was set by agreement with VASP, so a repeat in VASP isn't wholly independent.", "caveats": ["The learned potential treated Nd as La. DFT has Nd with its 4f shell in the core, so the edges leave out any 4f levels.", "By our own rule, a cell is partly crystallised if its cations' strongest Bragg peak is over half a perfect crystal's. Glassy ones have 0.15 to 0.4 of it, and some lie between.", "The hybrid's gaps of these glasses can miss those of real films by about 2 eV either way. Silica's is 9.9 eV against a measured 8.9 (Afanas'ev and Stesmans, 2000), and MgO's barriers on GaN are 2.3 eV for holes and 0.1 for electrons, against a measured 1.2 and 2.8 (Supardan and colleagues, 2019)."], "quench_ps": 13.8, "partly_crystallised": false, "strongest_bragg_peak_of_the_cations": 0.335, "barriers_ev": {"electrons": -0.847, "holes": 2.189}, "r2scan_gap_at_one_k_point_ev": 1.082, "largest_force_left_ev_angstrom": 0.038, "structure_from_learned_potential": {"lattice_angstrom": [[9.228, 5.328, 0.0], [-9.228, 5.328, 0.0], [0.0, 0.0, 49.194]], "sites_fractional": [["Si", 0.0024, 0.5035, 0.5582], ["Si", 0.17, 0.8343, 0.5579], ["Si", 0.9987, 0.9959, 0.5584], ["Si", 0.1655, 0.3315, 0.5576], ["Si", 0.335, 0.6705, 0.557], ["Si", 0.3304, 0.165, 0.5483], ["Si", 0.495, 0.4994, 0.5582], ["Si", 0.6665, 0.8374, 0.5595], ["Si", 0.5015, 0.0087, 0.5569], ["Si", 0.6621, 0.3326, 0.5568], ["Si", 0.8318, 0.665, 0.5599], ["Si", 0.8311, 0.174, 0.5581], ["C", 0.1679, 0.6682, 0.5443], ["C", 0.3329, 0.9995, 0.5428], ["C", 0.1625, 0.1647, 0.5438], ["C", 0.3314, 0.5003, 0.5446], ["C", 0.5016, 0.8387, 0.545], ["C", 0.4972, 0.3353, 0.5433], ["C", 0.6648, 0.6673, 0.5462], ["C", 0.8337, 0.0031, 0.5459], ["C", 0.6659, 0.17, 0.5434], ["C", 0.8323, 0.4999, 0.5453], ["C", 0.9993, 0.8307, 0.5452], ["C", 0.0015, 0.3359, 0.5447], ["Si", 0.1664, 0.6665, 0.5061], ["Si", 0.3332, 0.9989, 0.5047], ["Si", 0.1648, 0.1662, 0.5051], ["Si", 0.3329, 0.5004, 0.5062], ["Si", 0.5009, 0.8344, 0.5064], ["Si", 0.5004, 0.3347, 0.5049], ["Si", 0.6665, 0.6673, 0.507], ["Si", 0.8329, 0.0, 0.5069], ["Si", 0.6671, 0.1672, 0.5057], ["Si", 0.8337, 0.5003, 0.5066], ["Si", 0.999, 0.832, 0.5067], ["Si", 0.0002, 0.3341, 0.5064], ["C", 0.1667, 0.5, 0.4932], ["C", 0.3333, 0.8333, 0.4932], ["C", 0.1667, 1.0, 0.4932], ["C", 0.3333, 0.3333, 0.4932], ["C", 0.5, 0.6667, 0.4932], ["C", 0.5, 0.1667, 0.4932], ["C", 0.6667, 0.5, 0.4932], ["C", 0.8333, 0.8333, 0.4932], ["C", 0.6667, 1.0, 0.4932], ["C", 0.8333, 0.3333, 0.4932], ["C", 0.0, 0.6667, 0.4932], ["C", 0.0, 0.1667, 0.4932], ["Si", 0.1667, 0.5, 0.4547], ["Si", 0.3333, 0.8333, 0.4547], ["Si", 0.1667, 1.0, 0.4547], ["Si", 0.3333, 0.3333, 0.4547], ["Si", 0.5, 0.6667, 0.4547], ["Si", 0.5, 0.1667, 0.4547], ["Si", 0.6667, 0.5, 0.4547], ["Si", 0.8333, 0.8333, 0.4547], ["Si", 0.6667, 1.0, 0.4547], ["Si", 0.8333, 0.3333, 0.4547], ["Si", 0.0, 0.6667, 0.4547], ["Si", 0.0, 0.1667, 0.4547], ["C", 0.1667, 0.6667, 0.4419], ["C", 0.3333, 0.0, 0.4419], ["C", 0.1667, 0.1667, 0.4419], ["C", 0.3333, 0.5, 0.4419], ["C", 0.5, 0.8333, 0.4419], ["C", 0.5, 0.3333, 0.4419], ["C", 0.6667, 0.6667, 0.4419], ["C", 0.8333, 0.0, 0.4419], ["C", 0.6667, 0.1667, 0.4419], ["C", 0.8333, 0.5, 0.4419], ["C", 0.0, 0.8333, 0.4419], ["C", 0.0, 0.3333, 0.4419], ["Si", 0.1667, 0.6667, 0.4035], ["Si", 0.3333, 0.0, 0.4035], ["Si", 0.1667, 0.1667, 0.4035], ["Si", 0.3333, 0.5, 0.4035], ["Si", 0.5, 0.8333, 0.4035], ["Si", 0.5, 0.3333, 0.4035], ["Si", 0.6667, 0.6667, 0.4035], ["Si", 0.8333, 0.0, 0.4035], ["Si", 0.6667, 0.1667, 0.4035], ["Si", 0.8333, 0.5, 0.4035], ["Si", 0.0, 0.8333, 0.4035], ["Si", 0.0, 0.3333, 0.4035], ["C", 1.0, 0.5, 0.3908], ["C", 0.1667, 0.8333, 0.3908], ["C", 0.0, 0.0, 0.3908], ["C", 0.1667, 0.3333, 0.3908], ["C", 0.3333, 0.6667, 0.3908], ["C", 0.3333, 0.1667, 0.3908], ["C", 0.5, 0.5, 0.3908], ["C", 0.6667, 0.8333, 0.3908], ["C", 0.5, 1.0, 0.3908], ["C", 0.6667, 0.3333, 0.3908], ["C", 0.8333, 0.6667, 0.3908], ["C", 0.8333, 0.1667, 0.3908], ["Si", 1.0, 0.5, 0.3523], ["Si", 0.1667, 0.8333, 0.3523], ["Si", 0.0, 0.0, 0.3523], ["Si", 0.1667, 0.3333, 0.3523], ["Si", 0.3333, 0.6667, 0.3523], ["Si", 0.3333, 0.1667, 0.3523], ["Si", 0.5, 0.5, 0.3523], ["Si", 0.6667, 0.8333, 0.3523], ["Si", 0.5, 1.0, 0.3523], ["Si", 0.6667, 0.3333, 0.3523], ["Si", 0.8333, 0.6667, 0.3523], ["Si", 0.8333, 0.1667, 0.3523], ["C", 0.1667, 0.6667, 0.3395], ["C", 0.3333, 0.0, 0.3395], ["C", 0.1667, 0.1667, 0.3395], ["C", 0.3333, 0.5, 0.3395], ["C", 0.5, 0.8333, 0.3395], ["C", 0.5, 0.3333, 0.3395], ["C", 0.6667, 0.6667, 0.3395], ["C", 0.8333, 0.0, 0.3395], ["C", 0.6667, 0.1667, 0.3395], ["C", 0.8333, 0.5, 0.3395], ["C", 0.0, 0.8333, 0.3395], ["C", 0.0, 0.3333, 0.3395], ["H", 0.1667, 0.6667, 0.3178], ["H", 0.3333, 0.0, 0.3178], ["H", 0.1667, 0.1667, 0.3178], ["H", 0.3333, 0.5, 0.3178], ["H", 0.5, 0.8333, 0.3178], ["H", 0.5, 0.3333, 0.3178], ["H", 0.6667, 0.6667, 0.3178], ["H", 0.8333, 0.0, 0.3178], ["H", 0.6667, 0.1667, 0.3178], ["H", 0.8333, 0.5, 0.3178], ["H", 0.0, 0.8333, 0.3178], ["H", 0.0, 0.3333, 0.3178], ["Si", 0.0015, 0.5056, 0.9999], ["Si", 0.1739, 0.8384, 0.0], ["Si", 0.0073, 0.0044, 0.9968], ["Si", 0.1666, 0.3365, 0.9983], ["Si", 0.3284, 0.6668, 0.0], ["Si", 0.3392, 0.1707, 0.0007], ["Si", 0.4977, 0.4998, 0.9976], ["Si", 0.6667, 0.8307, 0.9986], ["Si", 0.5009, 0.9989, 0.0104], ["Si", 0.669, 0.337, 0.9992], ["Si", 0.8367, 0.6695, 0.9972], ["Si", 0.8321, 0.1639, 0.9981], ["C", 0.1671, 0.6698, 0.0137], ["C", 0.3357, 0.0031, 0.0146], ["C", 0.1698, 0.1701, 0.0119], ["C", 0.333, 0.5017, 0.012], ["C", 0.5005, 0.8309, 0.0132], ["C", 0.5035, 0.3375, 0.0126], ["C", 0.6673, 0.6656, 0.0113], ["C", 0.8352, 0.9994, 0.0111], ["C", 0.6687, 0.1682, 0.0127], ["C", 0.8338, 0.5027, 0.0123], ["C", 0.0034, 0.8362, 0.0112], ["C", 0.9977, 0.3331, 0.0115], ["Si", 0.1659, 0.6665, 0.0514], ["Si", 0.3323, 0.0004, 0.0527], ["Si", 0.1667, 0.1675, 0.0505], ["Si", 0.3329, 0.4996, 0.0506], ["Si", 0.5001, 0.8315, 0.0522], ["Si", 0.5008, 0.3353, 0.0509], ["Si", 0.6673, 0.6662, 0.0502], ["Si", 0.8347, 0.9999, 0.0501], ["Si", 0.6685, 0.1684, 0.052], ["Si", 0.8332, 0.5013, 0.0507], ["Si", 0.9998, 0.8335, 0.0502], ["Si", 0.9999, 0.333, 0.0504], ["C", 0.1667, 0.5, 0.0639], ["C", 0.3333, 0.8333, 0.0639], ["C", 0.1667, 1.0, 0.0639], ["C", 0.3333, 0.3333, 0.0639], ["C", 0.5, 0.6667, 0.0639], ["C", 0.5, 0.1667, 0.0639], ["C", 0.6667, 0.5, 0.0639], ["C", 0.8333, 0.8333, 0.0639], ["C", 0.6667, 1.0, 0.0639], ["C", 0.8333, 0.3333, 0.0639], ["C", 0.0, 0.6667, 0.0639], ["C", 0.0, 0.1667, 0.0639], ["Si", 0.1667, 0.5, 0.1024], ["Si", 0.3333, 0.8333, 0.1024], ["Si", 0.1667, 1.0, 0.1024], ["Si", 0.3333, 0.3333, 0.1024], ["Si", 0.5, 0.6667, 0.1024], ["Si", 0.5, 0.1667, 0.1024], ["Si", 0.6667, 0.5, 0.1024], ["Si", 0.8333, 0.8333, 0.1024], ["Si", 0.6667, 1.0, 0.1024], ["Si", 0.8333, 0.3333, 0.1024], ["Si", 0.0, 0.6667, 0.1024], ["Si", 0.0, 0.1667, 0.1024], ["C", 0.1667, 0.6667, 0.1152], ["C", 0.3333, 0.0, 0.1152], ["C", 0.1667, 0.1667, 0.1152], ["C", 0.3333, 0.5, 0.1152], ["C", 0.5, 0.8333, 0.1152], ["C", 0.5, 0.3333, 0.1152], ["C", 0.6667, 0.6667, 0.1152], ["C", 0.8333, 0.0, 0.1152], ["C", 0.6667, 0.1667, 0.1152], ["C", 0.8333, 0.5, 0.1152], ["C", 0.0, 0.8333, 0.1152], ["C", 0.0, 0.3333, 0.1152], ["Si", 0.1667, 0.6667, 0.1536], ["Si", 0.3333, 0.0, 0.1536], ["Si", 0.1667, 0.1667, 0.1536], ["Si", 0.3333, 0.5, 0.1536], ["Si", 0.5, 0.8333, 0.1536], ["Si", 0.5, 0.3333, 0.1536], ["Si", 0.6667, 0.6667, 0.1536], ["Si", 0.8333, 0.0, 0.1536], ["Si", 0.6667, 0.1667, 0.1536], ["Si", 0.8333, 0.5, 0.1536], ["Si", 0.0, 0.8333, 0.1536], ["Si", 0.0, 0.3333, 0.1536], ["C", 1.0, 0.5, 0.1662], ["C", 0.1667, 0.8333, 0.1662], ["C", 0.0, 0.0, 0.1662], ["C", 0.1667, 0.3333, 0.1662], ["C", 0.3333, 0.6667, 0.1662], ["C", 0.3333, 0.1667, 0.1662], ["C", 0.5, 0.5, 0.1662], ["C", 0.6667, 0.8333, 0.1662], ["C", 0.5, 1.0, 0.1662], ["C", 0.6667, 0.3333, 0.1662], ["C", 0.8333, 0.6667, 0.1662], ["C", 0.8333, 0.1667, 0.1662], ["Si", 1.0, 0.5, 0.2047], ["Si", 0.1667, 0.8333, 0.2047], ["Si", 0.0, 0.0, 0.2047], ["Si", 0.1667, 0.3333, 0.2047], ["Si", 0.3333, 0.6667, 0.2047], ["Si", 0.3333, 0.1667, 0.2047], ["Si", 0.5, 0.5, 0.2047], ["Si", 0.6667, 0.8333, 0.2047], ["Si", 0.5, 1.0, 0.2047], ["Si", 0.6667, 0.3333, 0.2047], ["Si", 0.8333, 0.6667, 0.2047], ["Si", 0.8333, 0.1667, 0.2047], ["C", 0.1667, 0.6667, 0.2175], ["C", 0.3333, 0.0, 0.2175], ["C", 0.1667, 0.1667, 0.2175], ["C", 0.3333, 0.5, 0.2175], ["C", 0.5, 0.8333, 0.2175], ["C", 0.5, 0.3333, 0.2175], ["C", 0.6667, 0.6667, 0.2175], ["C", 0.8333, 0.0, 0.2175], ["C", 0.6667, 0.1667, 0.2175], ["C", 0.8333, 0.5, 0.2175], ["C", 0.0, 0.8333, 0.2175], ["C", 0.0, 0.3333, 0.2175], ["H", 0.1667, 0.6667, 0.2393], ["H", 0.3333, 0.0, 0.2393], ["H", 0.1667, 0.1667, 0.2393], ["H", 0.3333, 0.5, 0.2393], ["H", 0.5, 0.8333, 0.2393], ["H", 0.5, 0.3333, 0.2393], ["H", 0.6667, 0.6667, 0.2393], ["H", 0.8333, 0.0, 0.2393], ["H", 0.6667, 0.1667, 0.2393], ["H", 0.8333, 0.5, 0.2393], ["H", 0.0, 0.8333, 0.2393], ["H", 0.0, 0.3333, 0.2393], ["Sr", 0.5174, 0.0836, 0.9482], ["Sr", 0.2648, 0.3106, 0.8039], ["O", 0.5156, 0.0229, 0.7074], ["Sr", 0.6468, 0.0129, 0.7493], ["O", 0.9947, 0.31, 0.6483], ["Sr", 0.9669, 0.423, 0.7432], ["Nd", 0.972, 0.6573, 0.8658], ["O", 0.2281, 0.6395, 0.7123], ["O", 0.812, 0.1544, 0.9649], ["O", 0.8714, 0.4952, 0.9052], ["O", 0.2376, 0.6461, 0.9036], ["O", 0.372, 0.5753, 0.6516], ["O", 0.418, 0.9758, 0.772], ["Sr", 0.8928, 0.0815, 0.6199], ["O", 0.0099, 0.5241, 0.9673], ["O", 0.8418, 0.4299, 0.6978], ["Sr", 0.6426, 0.6619, 0.8362], ["O", 0.5951, 0.4621, 0.7373], ["Nd", 0.0593, 0.7125, 0.9361], ["O", 0.1992, 0.85, 0.59], ["Nd", 0.0039, 0.8351, 0.8006], ["O", 0.5501, 0.325, 0.6468], ["O", 0.5292, 0.1202, 0.8515], ["Sr", 0.0413, 0.8377, 0.6212], ["O", 0.1637, 0.3403, 0.965], ["Nd", 0.3739, 0.0562, 0.8165], ["O", 0.4732, 0.2862, 0.792], ["O", 0.2585, 0.1658, 0.8422], ["O", 0.8158, 0.937, 0.7285], ["O", 0.4038, 0.4571, 0.9036], ["Sr", 0.6354, 0.6457, 0.6242], ["Sr", 0.8326, 0.2058, 0.6874], ["O", 0.4848, 0.7427, 0.7429], ["O", 0.7172, 0.4837, 0.8472], ["O", 0.7261, 0.2665, 0.7603], ["O", 0.0129, 0.5117, 0.5913], ["O", 0.4392, 0.1805, 0.9107], ["O", 0.6136, 0.6608, 0.6963], ["Nd", 0.4485, 0.6804, 0.9324], ["Nd", 0.3228, 0.0444, 0.6808], ["O", 0.6707, 0.3235, 0.9665], ["Nd", 0.6763, 0.7019, 0.7465], ["O", 0.0279, 0.6452, 0.7757], ["Nd", 0.2658, 0.2421, 0.9354], ["Sr", 0.6612, 0.4764, 0.9346], ["O", 0.8389, 0.6538, 0.6563], ["O", 0.5612, 0.9202, 0.9155], ["Sr", 0.8045, 0.4047, 0.6213], ["Sr", 0.2099, 0.3117, 0.673], ["O", 0.748, 0.6876, 0.7914], ["Nd", 0.4743, 0.8706, 0.6203], ["Nd", 0.1818, 0.4888, 0.6197], ["O", 0.3254, 0.6801, 0.9675], ["Sr", 0.1773, 0.5912, 0.8144], ["O", 0.012, 0.9977, 0.591], ["Nd", 0.2108, 0.455, 0.8773], ["Nd", 0.2695, 0.7491, 0.754], ["Sr", 0.3113, 0.4616, 0.732], ["Sr", 0.9762, 0.3507, 0.9366], ["Nd", 0.6485, 0.4625, 0.6878], ["O", 0.4863, 0.4912, 0.9644], ["Sr", 0.736, 0.448, 0.7953], ["O", 0.6475, 0.8204, 0.9659], ["O", 0.6632, 0.8433, 0.593], ["O", 0.0594, 0.2788, 0.7136], ["O", 0.8306, 0.6615, 0.5931], ["O", 0.843, 0.6691, 0.9637], ["O", 0.4951, 0.0291, 0.5895], ["O", 0.3526, 0.5197, 0.8375], ["Sr", 0.8209, 0.9792, 0.9363], ["O", 0.6799, 0.922, 0.6543], ["O", 0.336, 0.2369, 0.7092], ["Sr", 0.3787, 0.9357, 0.8871], ["O", 0.1777, 0.8125, 0.8301], ["O", 0.631, 0.3248, 0.589], ["O", 0.2061, 0.4919, 0.7713], ["O", 0.2178, 0.1203, 0.6448], ["Sr", 0.4685, 0.3169, 0.8695], ["Sr", 0.0548, 0.6605, 0.6829], ["O", 0.0142, 0.4599, 0.8499], ["O", 0.8227, 0.1942, 0.5904], ["O", 0.3043, 0.8358, 0.6562], ["O", 0.3434, 0.6743, 0.5902], ["O", 0.3547, 0.1626, 0.9683], ["O", 0.2072, 0.8616, 0.9678], ["O", 0.4782, 0.4757, 0.5911], ["O", 0.1699, 0.3161, 0.5907], ["Nd", 0.4643, 0.7722, 0.6879], ["O", 0.14, 0.0549, 0.7797], ["Sr", 0.0635, 0.0293, 0.8716], ["Sr", 0.7707, 0.2996, 0.8676], ["Sr", 0.0774, 0.0715, 0.7331], ["O", 0.8987, 0.8212, 0.8449], ["O", 0.0182, 0.0155, 0.9638], ["Sr", 0.8438, 0.8565, 0.6824], ["Nd", 0.4914, 0.217, 0.7482], ["Nd", 0.3951, 0.2392, 0.6107], ["O", 0.0928, 0.8987, 0.6984], ["O", 0.1002, 0.8544, 0.8958], ["O", 0.0601, 0.2192, 0.9027]]}, "structure_after_r2scan": {"lattice_angstrom": [[9.228, 5.328, 0.0], [-9.228, 5.328, 0.0], [0.0, 0.0, 49.194]], "sites_fractional": [["Si", 0.003, 0.5013, 0.5583], ["Si", 0.1702, 0.8317, 0.5582], ["Si", 0.998, 0.9947, 0.5586], ["Si", 0.1666, 0.3294, 0.5569], ["Si", 0.332, 0.6644, 0.5574], ["Si", 0.33, 0.1641, 0.5471], ["Si", 0.4948, 0.4961, 0.5585], ["Si", 0.664, 0.8349, 0.5596], ["Si", 0.5022, 0.0099, 0.5575], ["Si", 0.6661, 0.3318, 0.5567], ["Si", 0.8323, 0.6645, 0.5602], ["Si", 0.8331, 0.1731, 0.558], ["C", 0.1675, 0.6662, 0.5444], ["C", 0.3327, 0.9987, 0.5433], ["C", 0.1621, 0.1622, 0.5436], ["C", 0.3325, 0.4983, 0.5445], ["C", 0.4985, 0.8364, 0.5458], ["C", 0.4985, 0.333, 0.5437], ["C", 0.6646, 0.6657, 0.5467], ["C", 0.8327, 0.0008, 0.5461], ["C", 0.6669, 0.1684, 0.5435], ["C", 0.8338, 0.5, 0.5455], ["C", 0.0, 0.83, 0.5457], ["C", 0.0024, 0.3348, 0.5446], ["Si", 0.1661, 0.6659, 0.5063], ["Si", 0.3331, 0.9985, 0.5047], ["Si", 0.1645, 0.1656, 0.5048], ["Si", 0.3332, 0.5004, 0.5062], ["Si", 0.5003, 0.8343, 0.5067], ["Si", 0.5006, 0.3342, 0.5048], ["Si", 0.6663, 0.667, 0.5072], ["Si", 0.8326, 0.9995, 0.507], ["Si", 0.6673, 0.1667, 0.5058], ["Si", 0.8342, 0.5003, 0.5067], ["Si", 0.999, 0.8315, 0.5069], ["Si", 0.0005, 0.3343, 0.5064], ["C", 0.1667, 0.5, 0.4932], ["C", 0.3333, 0.8333, 0.4932], ["C", 0.1667, 1.0, 0.4932], ["C", 0.3333, 0.3333, 0.4932], ["C", 0.5, 0.6667, 0.4932], ["C", 0.5, 0.1667, 0.4932], ["C", 0.6667, 0.5, 0.4932], ["C", 0.8333, 0.8333, 0.4932], ["C", 0.6667, 1.0, 0.4932], ["C", 0.8333, 0.3333, 0.4932], ["C", 0.0, 0.6667, 0.4932], ["C", 0.0, 0.1667, 0.4932], ["Si", 0.1667, 0.5, 0.4547], ["Si", 0.3333, 0.8333, 0.4547], ["Si", 0.1667, 1.0, 0.4547], ["Si", 0.3333, 0.3333, 0.4547], ["Si", 0.5, 0.6667, 0.4547], ["Si", 0.5, 0.1667, 0.4547], ["Si", 0.6667, 0.5, 0.4547], ["Si", 0.8333, 0.8333, 0.4547], ["Si", 0.6667, 1.0, 0.4547], ["Si", 0.8333, 0.3333, 0.4547], ["Si", 0.0, 0.6667, 0.4547], ["Si", 0.0, 0.1667, 0.4547], ["C", 0.1667, 0.6667, 0.4419], ["C", 0.3333, 0.0, 0.4419], ["C", 0.1667, 0.1667, 0.4419], ["C", 0.3333, 0.5, 0.4419], ["C", 0.5, 0.8333, 0.4419], ["C", 0.5, 0.3333, 0.4419], ["C", 0.6667, 0.6667, 0.4419], ["C", 0.8333, 0.0, 0.4419], ["C", 0.6667, 0.1667, 0.4419], ["C", 0.8333, 0.5, 0.4419], ["C", 0.0, 0.8333, 0.4419], ["C", 0.0, 0.3333, 0.4419], ["Si", 0.1667, 0.6667, 0.4035], ["Si", 0.3333, 0.0, 0.4035], ["Si", 0.1667, 0.1667, 0.4035], ["Si", 0.3333, 0.5, 0.4035], ["Si", 0.5, 0.8333, 0.4035], ["Si", 0.5, 0.3333, 0.4035], ["Si", 0.6667, 0.6667, 0.4035], ["Si", 0.8333, 0.0, 0.4035], ["Si", 0.6667, 0.1667, 0.4035], ["Si", 0.8333, 0.5, 0.4035], ["Si", 0.0, 0.8333, 0.4035], ["Si", 0.0, 0.3333, 0.4035], ["C", 1.0, 0.5, 0.3908], ["C", 0.1667, 0.8333, 0.3908], ["C", 0.0, 0.0, 0.3908], ["C", 0.1667, 0.3333, 0.3908], ["C", 0.3333, 0.6667, 0.3908], ["C", 0.3333, 0.1667, 0.3908], ["C", 0.5, 0.5, 0.3908], ["C", 0.6667, 0.8333, 0.3908], ["C", 0.5, 1.0, 0.3908], ["C", 0.6667, 0.3333, 0.3908], ["C", 0.8333, 0.6667, 0.3908], ["C", 0.8333, 0.1667, 0.3908], ["Si", 1.0, 0.5, 0.3523], ["Si", 0.1667, 0.8333, 0.3523], ["Si", 0.0, 0.0, 0.3523], ["Si", 0.1667, 0.3333, 0.3523], ["Si", 0.3333, 0.6667, 0.3523], ["Si", 0.3333, 0.1667, 0.3523], ["Si", 0.5, 0.5, 0.3523], ["Si", 0.6667, 0.8333, 0.3523], ["Si", 0.5, 1.0, 0.3523], ["Si", 0.6667, 0.3333, 0.3523], ["Si", 0.8333, 0.6667, 0.3523], ["Si", 0.8333, 0.1667, 0.3523], ["C", 0.1667, 0.6667, 0.3395], ["C", 0.3333, 0.0, 0.3395], ["C", 0.1667, 0.1667, 0.3395], ["C", 0.3333, 0.5, 0.3395], ["C", 0.5, 0.8333, 0.3395], ["C", 0.5, 0.3333, 0.3395], ["C", 0.6667, 0.6667, 0.3395], ["C", 0.8333, 0.0, 0.3395], ["C", 0.6667, 0.1667, 0.3395], ["C", 0.8333, 0.5, 0.3395], ["C", 0.0, 0.8333, 0.3395], ["C", 0.0, 0.3333, 0.3395], ["H", 0.1667, 0.6667, 0.3178], ["H", 0.3333, 0.0, 0.3178], ["H", 0.1667, 0.1667, 0.3178], ["H", 0.3333, 0.5, 0.3178], ["H", 0.5, 0.8333, 0.3178], ["H", 0.5, 0.3333, 0.3178], ["H", 0.6667, 0.6667, 0.3178], ["H", 0.8333, 0.0, 0.3178], ["H", 0.6667, 0.1667, 0.3178], ["H", 0.8333, 0.5, 0.3178], ["H", 0.0, 0.8333, 0.3178], ["H", 0.0, 0.3333, 0.3178], ["Si", 0.999, 0.5009, 0.0001], ["Si", 0.1717, 0.8371, 0.9998], ["Si", 0.006, 0.0038, 0.9969], ["Si", 0.167, 0.3354, 0.9983], ["Si", 0.3266, 0.6663, 0.0], ["Si", 0.3376, 0.1702, 0.0008], ["Si", 0.4982, 0.4998, 0.9979], ["Si", 0.6649, 0.8284, 0.9988], ["Si", 0.5008, 0.9982, 0.0102], ["Si", 0.6658, 0.3326, 0.9992], ["Si", 0.8379, 0.6682, 0.9971], ["Si", 0.8312, 0.1621, 0.9983], ["C", 0.1645, 0.6678, 0.0134], ["C", 0.3352, 0.0019, 0.0142], ["C", 0.1687, 0.169, 0.012], ["C", 0.333, 0.5016, 0.0119], ["C", 0.4994, 0.8301, 0.0132], ["C", 0.5022, 0.3364, 0.0127], ["C", 0.6682, 0.6649, 0.0112], ["C", 0.8337, 0.9975, 0.0111], ["C", 0.6684, 0.1668, 0.013], ["C", 0.8321, 0.4999, 0.0121], ["C", 0.0027, 0.8358, 0.0112], ["C", 0.9979, 0.3312, 0.0116], ["Si", 0.1653, 0.6661, 0.0512], ["Si", 0.3324, 0.0002, 0.0525], ["Si", 0.1667, 0.1675, 0.0504], ["Si", 0.3328, 0.4996, 0.0504], ["Si", 0.4999, 0.8315, 0.0521], ["Si", 0.5007, 0.3353, 0.0508], ["Si", 0.6677, 0.666, 0.0501], ["Si", 0.8344, 0.9993, 0.05], ["Si", 0.6682, 0.1679, 0.0521], ["Si", 0.8327, 0.5007, 0.0505], ["Si", 0.9996, 0.8332, 0.05], ["Si", 0.9999, 0.3324, 0.0503], ["C", 0.1667, 0.5, 0.0639], ["C", 0.3333, 0.8333, 0.0639], ["C", 0.1667, 1.0, 0.0639], ["C", 0.3333, 0.3333, 0.0639], ["C", 0.5, 0.6667, 0.0639], ["C", 0.5, 0.1667, 0.0639], ["C", 0.6667, 0.5, 0.0639], ["C", 0.8333, 0.8333, 0.0639], ["C", 0.6667, 1.0, 0.0639], ["C", 0.8333, 0.3333, 0.0639], ["C", 0.0, 0.6667, 0.0639], ["C", 0.0, 0.1667, 0.0639], ["Si", 0.1667, 0.5, 0.1024], ["Si", 0.3333, 0.8333, 0.1024], ["Si", 0.1667, 1.0, 0.1024], ["Si", 0.3333, 0.3333, 0.1024], ["Si", 0.5, 0.6667, 0.1024], ["Si", 0.5, 0.1667, 0.1024], ["Si", 0.6667, 0.5, 0.1024], ["Si", 0.8333, 0.8333, 0.1024], ["Si", 0.6667, 1.0, 0.1024], ["Si", 0.8333, 0.3333, 0.1024], ["Si", 0.0, 0.6667, 0.1024], ["Si", 0.0, 0.1667, 0.1024], ["C", 0.1667, 0.6667, 0.1152], ["C", 0.3333, 0.0, 0.1152], ["C", 0.1667, 0.1667, 0.1152], ["C", 0.3333, 0.5, 0.1152], ["C", 0.5, 0.8333, 0.1152], ["C", 0.5, 0.3333, 0.1152], ["C", 0.6667, 0.6667, 0.1152], ["C", 0.8333, 0.0, 0.1152], ["C", 0.6667, 0.1667, 0.1152], ["C", 0.8333, 0.5, 0.1152], ["C", 0.0, 0.8333, 0.1152], ["C", 0.0, 0.3333, 0.1152], ["Si", 0.1667, 0.6667, 0.1536], ["Si", 0.3333, 0.0, 0.1536], ["Si", 0.1667, 0.1667, 0.1536], ["Si", 0.3333, 0.5, 0.1536], ["Si", 0.5, 0.8333, 0.1536], ["Si", 0.5, 0.3333, 0.1536], ["Si", 0.6667, 0.6667, 0.1536], ["Si", 0.8333, 0.0, 0.1536], ["Si", 0.6667, 0.1667, 0.1536], ["Si", 0.8333, 0.5, 0.1536], ["Si", 0.0, 0.8333, 0.1536], ["Si", 0.0, 0.3333, 0.1536], ["C", 1.0, 0.5, 0.1662], ["C", 0.1667, 0.8333, 0.1662], ["C", 0.0, 0.0, 0.1662], ["C", 0.1667, 0.3333, 0.1662], ["C", 0.3333, 0.6667, 0.1662], ["C", 0.3333, 0.1667, 0.1662], ["C", 0.5, 0.5, 0.1662], ["C", 0.6667, 0.8333, 0.1662], ["C", 0.5, 1.0, 0.1662], ["C", 0.6667, 0.3333, 0.1662], ["C", 0.8333, 0.6667, 0.1662], ["C", 0.8333, 0.1667, 0.1662], ["Si", 1.0, 0.5, 0.2047], ["Si", 0.1667, 0.8333, 0.2047], ["Si", 0.0, 0.0, 0.2047], ["Si", 0.1667, 0.3333, 0.2047], ["Si", 0.3333, 0.6667, 0.2047], ["Si", 0.3333, 0.1667, 0.2047], ["Si", 0.5, 0.5, 0.2047], ["Si", 0.6667, 0.8333, 0.2047], ["Si", 0.5, 1.0, 0.2047], ["Si", 0.6667, 0.3333, 0.2047], ["Si", 0.8333, 0.6667, 0.2047], ["Si", 0.8333, 0.1667, 0.2047], ["C", 0.1667, 0.6667, 0.2175], ["C", 0.3333, 0.0, 0.2175], ["C", 0.1667, 0.1667, 0.2175], ["C", 0.3333, 0.5, 0.2175], ["C", 0.5, 0.8333, 0.2175], ["C", 0.5, 0.3333, 0.2175], ["C", 0.6667, 0.6667, 0.2175], ["C", 0.8333, 0.0, 0.2175], ["C", 0.6667, 0.1667, 0.2175], ["C", 0.8333, 0.5, 0.2175], ["C", 0.0, 0.8333, 0.2175], ["C", 0.0, 0.3333, 0.2175], ["H", 0.1667, 0.6667, 0.2393], ["H", 0.3333, 0.0, 0.2393], ["H", 0.1667, 0.1667, 0.2393], ["H", 0.3333, 0.5, 0.2393], ["H", 0.5, 0.8333, 0.2393], ["H", 0.5, 0.3333, 0.2393], ["H", 0.6667, 0.6667, 0.2393], ["H", 0.8333, 0.0, 0.2393], ["H", 0.6667, 0.1667, 0.2393], ["H", 0.8333, 0.5, 0.2393], ["H", 0.0, 0.8333, 0.2393], ["H", 0.0, 0.3333, 0.2393], ["Sr", 0.4914, 0.0634, 0.9481], ["Sr", 0.2616, 0.285, 0.8041], ["O", 0.5352, 0.0529, 0.7089], ["Sr", 0.6502, 0.9934, 0.7488], ["O", 0.0002, 0.2755, 0.649], ["Sr", 0.9744, 0.4116, 0.7445], ["Nd", 0.9675, 0.6302, 0.8667], ["O", 0.2396, 0.6345, 0.7131], ["O", 0.8119, 0.1513, 0.9651], ["O", 0.8613, 0.4762, 0.9046], ["O", 0.2175, 0.6028, 0.9087], ["O", 0.3499, 0.5459, 0.6523], ["O", 0.4216, 0.9597, 0.771], ["Sr", 0.862, 0.056, 0.619], ["O", 0.0021, 0.5093, 0.9672], ["O", 0.8588, 0.43, 0.6975], ["Sr", 0.6481, 0.6406, 0.8351], ["O", 0.6252, 0.4497, 0.7371], ["Nd", 0.0692, 0.6961, 0.9372], ["O", 0.2022, 0.844, 0.5904], ["Nd", 0.008, 0.806, 0.8018], ["O", 0.564, 0.3432, 0.6462], ["O", 0.5304, 0.1013, 0.8502], ["Sr", 0.0528, 0.8513, 0.6217], ["O", 0.1665, 0.3386, 0.965], ["Nd", 0.3752, 0.0399, 0.8149], ["O", 0.4678, 0.2625, 0.79], ["O", 0.2617, 0.1416, 0.8417], ["O", 0.8214, 0.9117, 0.7294], ["O", 0.4034, 0.4438, 0.9059], ["Sr", 0.6266, 0.6401, 0.6246], ["Sr", 0.8428, 0.2073, 0.6884], ["O", 0.4915, 0.7178, 0.7489], ["O", 0.7191, 0.4613, 0.8462], ["O", 0.7367, 0.2456, 0.7609], ["O", 0.0151, 0.5083, 0.5917], ["O", 0.4032, 0.143, 0.9092], ["O", 0.607, 0.6398, 0.6966], ["Nd", 0.4405, 0.6608, 0.9345], ["Nd", 0.3314, 0.0317, 0.6818], ["O", 0.6594, 0.3102, 0.9666], ["Nd", 0.6805, 0.6823, 0.7471], ["O", 0.0425, 0.6295, 0.7769], ["Nd", 0.2588, 0.2338, 0.9357], ["Sr", 0.6668, 0.4745, 0.936], ["O", 0.8449, 0.649, 0.6572], ["O", 0.5461, 0.8966, 0.9153], ["Sr", 0.813, 0.4455, 0.6212], ["Sr", 0.2128, 0.2855, 0.6722], ["O", 0.756, 0.6691, 0.7908], ["Nd", 0.4514, 0.8525, 0.6174], ["Nd", 0.1631, 0.4571, 0.6185], ["O", 0.3197, 0.6818, 0.9676], ["Sr", 0.1836, 0.5721, 0.8161], ["O", 0.0074, 0.996, 0.5914], ["Nd", 0.211, 0.4348, 0.8792], ["Nd", 0.2799, 0.726, 0.7559], ["Sr", 0.3168, 0.4446, 0.7324], ["Sr", 0.9787, 0.343, 0.9361], ["Nd", 0.6602, 0.4551, 0.6884], ["O", 0.4892, 0.4941, 0.9646], ["Sr", 0.7288, 0.4235, 0.794], ["O", 0.6406, 0.8138, 0.9661], ["O", 0.6537, 0.8383, 0.593], ["O", 0.0657, 0.2623, 0.7143], ["O", 0.832, 0.6612, 0.5936], ["O", 0.8498, 0.6676, 0.9636], ["O", 0.494, 0.0348, 0.5903], ["O", 0.3525, 0.4942, 0.8395], ["Sr", 0.8142, 0.9726, 0.9369], ["O", 0.6481, 0.8759, 0.6522], ["O", 0.347, 0.2209, 0.7105], ["Sr", 0.3732, 0.9172, 0.8851], ["O", 0.1882, 0.7979, 0.8304], ["O", 0.643, 0.3273, 0.5891], ["O", 0.2084, 0.4696, 0.772], ["O", 0.2456, 0.1036, 0.6443], ["Sr", 0.4633, 0.297, 0.8698], ["Sr", 0.0655, 0.6584, 0.6839], ["O", 0.021, 0.4437, 0.8519], ["O", 0.8294, 0.1952, 0.5902], ["O", 0.3149, 0.8246, 0.6571], ["O", 0.3329, 0.6546, 0.5909], ["O", 0.3509, 0.162, 0.9684], ["O", 0.2024, 0.8609, 0.9674], ["O", 0.4791, 0.4669, 0.5914], ["O", 0.1728, 0.3084, 0.5897], ["Nd", 0.4509, 0.7328, 0.6832], ["O", 0.1316, 0.0248, 0.7824], ["Sr", 0.0726, 0.0035, 0.8725], ["Sr", 0.7701, 0.2791, 0.8667], ["Sr", 0.0826, 0.0519, 0.7346], ["O", 0.9021, 0.7949, 0.8457], ["O", 0.0163, 0.0182, 0.9639], ["Sr", 0.8376, 0.8424, 0.6831], ["Nd", 0.5057, 0.2005, 0.7461], ["Nd", 0.4203, 0.2376, 0.6107], ["O", 0.1003, 0.8942, 0.6978], ["O", 0.0976, 0.8193, 0.8959], ["O", 0.0679, 0.2052, 0.9019]]}, "definitions": "The barrier for holes is the channel's valence edge less the insulator's, and that for electrons is the insulator's conduction edge less the channel's. By our own rule, the glass's valence edge passes over one filled level for every 20 anions, which in oxides usually puts it 0.2 to 0.7 eV under the highest, and with nitrogen can put it further. Its conduction edge passes over up to as many empty levels that are spread over fewer than ten atoms.", "run_times": ["r²SCAN and HSE06 on the channel's crystal in our DFT code (8 atoms): 8 s on 16 vCPUs (Intel Xeon).", "melt, quench and vibrations of the glass with PET-MAD, 6 runs (99 atoms): 884 to 2,202 s each on 4 vCPUs (AMD EPYC, Intel Xeon).", "r²SCAN relaxation of the glass in our DFT code, 6 runs (99 atoms): 214 to 809 s each on 16 vCPUs (Intel Xeon).", "levels of the glass in our DFT code, once with HSE06 and twice with dielectric-dependent PBE0, 6 runs (99 atoms): 488 to 897 s each on 16 vCPUs (Intel Xeon).", "melt and quench of the insulator on the channel with PET-MAD, 10 runs (268 atoms): 510 to 2,412 s each on 16 vCPUs (AMD EPYC, Intel Xeon).", "r²SCAN relaxation of the stack in our DFT code, 10 runs (364 atoms): 278 to 794 s each on 16 vCPUs (Intel Xeon)."]}